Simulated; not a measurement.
{"formula": "MgFe(CO3)2", "space_group": "P-1", "property": "band gap and magnetic moments under pressure", "method": {"name": "r²SCAN+U (U = 2.5 eV on Fe), from cells of slightly less and more volume with the shape and atoms relaxed, at 0 K", "program": "dft", "known_error": "In our tests of r²SCAN on nine mostly stiff crystals without moments, the gap's dE/d ln V was on average 1.0 eV from the measured one and its dE/dP 7 meV per GPa, though a soft crystal's error per GPa can be many times that, and those tests say nothing of a magnet's slopes."}, "notes": ["The remaining notes are on the crystal's structure and ground state.", "The crystal's structure is within 0.1 Å of space group R-3.", "In our tests on oxides, the gap in r²SCAN with a U missed measured ones by 0.5 eV on average, and was about as often too wide as too narrow.", "r²SCAN+U can choose the wrong magnetic order, or give one to a crystal that really has none.", "With a U, an order of the d orbitals can distort a crystal far more than it really does."], "caution": "The crystal's structure or ground state is in some doubt; see the notes after the results.", "values": {"gap_slope_with_pressure_meV_per_GPa": -13.9, "gap_slope_with_log_volume_eV": 1.61, "least_direct_gap_slope_with_log_volume_eV": 1.6, "log_moment_slope_with_log_volume": 0.02, "hydrostatic_bulk_modulus_GPa": 116}, "structure": {"cell": {"a": 4.648, "b": 4.678, "c": 5.712, "alpha": 90.54, "beta": 113.68, "gamma": 119.73}, "sites": [["Mg", "1a", 0, 0, 0], ["Fe", "1g", 0, 0.5, 0.5], ["C", "2i", 0.496, 0.7484, 0.2454], ["O", "2i", 0.2249, 0.2449, 0.7552], ["O", "2i", 0.2246, 0.4709, 0.2464], ["O", "2i", 0.4863, 0.0179, 0.2447]], "relaxed_in": "r²SCAN+U (U = 2.5 eV on Fe)", "starting_structure": "a calculated one from the Materials Project"}, "ground_state": {"method": "r²SCAN+U", "program": "dft", "energy_above_hull_meV_per_atom": 0, "band_gap_eV": 3.35, "magnetic_order": "antiferromagnetic", "kind_of_order_is_decided_in_this_method": false}, "notes_on_the_results": {"notes": ["With 2% less and more volume (steps of 0.02 in ln V), and the shape and atoms relaxed, in the same magnetic order, the pressure changes by +2.43 and −2.21 GPa, which is a bulk modulus of 116 GPa. Each 1% of volume changes a by 0.21%, b by 0.25% and c by 0.46%, and the angles too.", "The r²SCAN+U gap changes by −33 meV when squeezed and by +31 meV when stretched, so dE/d ln V is 1.61 eV and dE/dP is −13.9 meV per GPa.", "The gap stays direct, so the least direct gap has nearly the same slope.", "The integral of the spin density's size, which is 0.40 μB per atom, changes by −0.05% when squeezed and by +0.04% when stretched, so d ln m/d ln V is 0.02.", "The remaining notes are on the crystal's structure and ground state.", "The crystal's relaxation began in space group R-3 with 10 atoms in the primitive cell, and didn't keep that symmetry.", "The magnetic order is undecided, since the lowest states are too close to rank with confidence.", "The gap depends on the order: in r²SCAN+U and on the same k-points, another state, with a net moment of 4.0 μB per formula unit, has a gap that is 0.20 eV narrower."]}, "run_times": {"this_property": ["r²SCAN+U relaxation in a fixed cell, 9 runs (20 atoms, 216 k-points, spin-polarised): from 36 s (2 steps) to 2.5 min (5 steps) on 16 vCPUs (AMD EPYC), summing to 11 min.", "r²SCAN+U single point with band energies, 3 runs (20 atoms, 216 k-points, spin-polarised): from 28 s (bands at 88 k-points) to 32 s (bands at 94 k-points) on 16 vCPUs (AMD EPYC), summing to 88 s.", "Together these used 3.3 vCPU-hours."]}}